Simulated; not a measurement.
{"title": "Ligand's substitution by a radical, on α-cristobalite SiO₂(101) with 4.9 single silanols per nm²: first Zr(NEtMe)₄ binds at O–H and loses NEtMe as HNEtMe; and in this step the radical OH replaces the grafted group's NEtMe, which leaves as a radical", "sort": "ligand's substitution by a radical", "process": "Steps of this sort occur in a plasma's half-cycle of atomic layer deposition. These molecules and this surface are one of many combinations that were calculated for comparison, and need not be a working process.", "equation": "O–Zr(NEtMe)₃* + OH → O–Zr(NEtMe)₂(OH)* + NEtMe", "notation": "A star marks what is bound to the surface. The atoms before a grafted atom count the surface's hydrogens that its ligands have taken, and it may be bonded to more. NEtMe is ethylmethylamido.", "surface": "α-cristobalite SiO₂(101) with 4.9 single silanols per nm², carrying the product of O–H* + Zr(NEtMe)₄ → O–Zr(NEtMe)₃* + HNEtMe. Its Zr atom is bonded to one O and one OH of the face's own", "molecules": ["Zr(NEtMe)₄, tetrakis(ethylmethylamido)zirconium (TEMAZ)", "OH, hydroxyl radical"], "series": [{"series": "on several surfaces: first Zr(NEtMe)₄ binds at X–H and loses NEtMe as HNEtMe; and in this step the radical OH replaces the grafted group's NEtMe, which leaves as a radical", "what_changes": "the surface", "here": "α-cristobalite SiO₂(101) with 4.9 single silanols per nm²"}, {"series": "on α-cristobalite SiO₂(101) with 4.9 single silanols per nm²: first M(NEtMe)₄ binds at O–H and loses NEtMe as HNEtMe; and in this step the radical OH replaces the grafted group's NEtMe, which leaves as a radical", "what_changes": "the central atom M", "here": "Zr"}, {"series": "on α-cristobalite SiO₂(101) with 4.9 single silanols per nm²: first ZrL₄ binds at O–H and loses L as HL; and in this step the radical OH replaces the grafted group's L, which leaves as a radical", "what_changes": "the ligand L", "here": "NEtMe"}, {"series": "on α-cristobalite SiO₂(101) with 4.9 single silanols per nm²: first Zr(NEtMe)₄ binds at O–H and loses NEtMe as HNEtMe; and in this step the radical R replaces the grafted group's NEtMe, which leaves as a radical", "what_changes": "the radical R", "here": "OH"}], "method": {"slab": "The slab was cut from the bulk crystal, with two sheets of tetrahedra. Its lowest layers are held at the bulk's places, and their cut bonds are capped with H. Its top was annealed with the learned potential PET-MAD-S 1.6, and r²SCAN+rVV10 then chose among several forms. The cell has r²SCAN+rVV10's own lattice constants. For this record DFT relaxed all but the 40 held atoms of the slab's 148 (ZrSi₃₂C₉H₃₉N₃O₆₄), in a periodic cell of 12.86 by 12.86 Å at 99° (1.63 nm²) that is 25 Å high.", "dft": "Plane-wave PAW DFT in our DFT code, with a cutoff of 540 eV (around which the plane waves fade out), the Γ point alone, Gaussian smearing of 0.01 eV and a dipole correction. Each gas is one molecule in a box, at the same cutoff. Structures were converged on r²SCAN+rVV10's own forces, to 0.03 eV/Å unless a doubt says otherwise, by our optimiser, in which a learned potential only chooses the next point. Each energy is then a single point with a search for lower electronic states, magnetic ones included. The values in HSE06-D3(BJ), rev-vdW-DF2, RPBE and ωB97M-V are such single points on r²SCAN+rVV10's structures, and not those methods' own minima or saddles. RPBE has no dispersion term, so can put a state that dispersion binds, as it does a large adsorbed molecule, far too high.", "search": "Paths were searched with the potential PET-MAD (PET-MAD-S 1.6, learned from r²SCAN without spin), with D3(BJ) added. From 3 choices of reacting atoms it relaxed 160 poses with the bonds half made, tried to climb from 17 of them to saddles, and drove the bonds from 52 other starts, and found 0 paths. A path, or another reaction altogether, may exist.", "zero_point_terms": "They are harmonic, from the vibrations of 20 atoms at and around the reacting bonds, with all the others held. Each is for r²SCAN+rVV10's own states, and needn't suit a method whose value is between others.", "warnings": "The optimiser's points go through the program's interface for dynamics, which can warn of a trajectory's energy whenever the search jumps to an unrelated structure. A real change of electronic state at a given structure shows against its single point, and is then listed as a doubt."}, "known_errors": ["This sort of step hasn't been checked against measurements. Where 17 of our saddles' energies from the gas were set against experiments, mostly for small molecules on silicon and metals, r²SCAN+rVV10 was off by 0.38 eV on average (70% of their mean size), and too low in 16. On the same structures the error was 0.30 eV (55%) in rev-vdW-DF2, 0.28 eV (51%) in RPBE.", "In 97 random steps of this kind, searched with one potential, a second search with twice the tries found a path more than 0.1 eV lower, or one with no barrier, in 16, where barriers averaged 0.9 eV. Three slower ones hadn't ended, and neither search can find a mechanism that wasn't among its routes.", "On our structures, mostly of non-metals, VASP's single points repeated 133 of r²SCAN+rVV10's barriers to 0.008 eV on average (1% of their mean size), and 159 reaction energies to 0.012 eV (1%). A finer k-mesh moved such values by under 0.01 eV on average (under 1%), and by 0.17 eV at most.", "Energies are electronic ones, extrapolated to no smearing, with no zero-point, thermal or entropy terms and no spin–orbit coupling. They hold for this slab and coverage, and the slab's size wasn't varied for this case."], "reacting_bonds": {"where_the_product's_search_began": "at the grafted Zr", "bonds_to_form": ["Zr112–O149"], "bonds_to_break": ["Zr112–N115"]}, "outcome": "No path for this step was found, so the barrier is unknown. One search ended thus: “The search with the potential found no path.” The product is the lowest that a separate search with the potential found, relaxed by DFT.", "values": [{"quantity": "barrier", "definition": "No path was found.", "eV": null}, {"quantity": "reaction energy", "definition": "The energy of the products apart less that of the reactants apart. It's negative where the step releases energy.", "eV": {"r²SCAN+rVV10": -1.76, "HSE06-D3(BJ)": -1.66, "rev-vdW-DF2": -1.8, "RPBE": -2.37, "ωB97M-V": -1.64}, "agreement": "The slab's 4 methods with dispersion agree on the sign, and span 0.16 eV, or 9% of r²SCAN+rVV10's value. RPBE, without dispersion, has the same sign as r²SCAN+rVV10.", "zero_point_term_to_add_eV": {"r²SCAN+rVV10": 0.0}}], "states": {"about": "All of these are r²SCAN+rVV10's, unless a key names another method. An atom's number is its place in the cell, and a bonded neighbour is any atom within about 1.3 times the sum of the covalent radii, which at a saddle can be a mere contact. Stiff vibrations are the harmonic ones above 1300 cm⁻¹, of the atoms around the reacting bonds alone. Atoms' moments are Hirshfeld's. A slab's gap and edges are those of the whole thin slab at its k-points, surface states and underside included, so they aren't the material's own. Where a molecule has no bound empty level, its LUMO is a state of its box. The dipole is the whole cell's, and is positive where its positive end is on top.", "in_order": [{"state": "the surface before the step", "is": "a minimum", "lengths_Å": {"Zr112–N115": 2.14}, "bonded_neighbours_Å": {"Zr112": "O98 2.01, O104 2.56, N127 2.05, N139 2.05, N115 2.14", "N115": "C116 1.46, C114 1.48, Zr112 2.14"}, "bader_charges_e": {"Zr112": 2.47, "N115": -1.25}, "gap_eV": {"r²SCAN+rVV10": 3.59, "HSE06-D3(BJ)": 4.37}, "band_edges_from_the_vacuum_eV": {"r²SCAN+rVV10": {"highest_filled": -4.75, "lowest_empty": -1.17}, "HSE06-D3(BJ)": {"highest_filled": -5.37, "lowest_empty": -1.0}}, "dipole_e_Å": 0.33}, {"state": "the arriving gas", "is": "a molecule of HO", "stiff_vibrations_per_cm": [3717], "bonded_neighbours_Å": {"O149": "H150 0.97"}, "bader_charges_e": {"O149": -0.56}, "moments_muB": {"molecule": 1.0, "O149": 0.96}, "homo_lumo_gap_eV": {"r²SCAN+rVV10": 2.34, "HSE06-D3(BJ)": 4.1}}, {"state": "the surface after the step", "is": "a minimum", "lengths_Å": {"Zr112–O149": 2.03}, "stiff_vibrations_per_cm": [3762, 3847], "bonded_neighbours_Å": {"Zr112": "O98 2.00, O149 2.03, O104 2.59, N127 2.03, N139 2.05", "O149": "H150 0.96, Zr112 2.03"}, "bader_charges_e": {"Zr112": 2.51, "O149": -1.26}, "gap_eV": {"r²SCAN+rVV10": 3.73, "HSE06-D3(BJ)": 4.52}, "band_edges_from_the_vacuum_eV": {"r²SCAN+rVV10": {"highest_filled": -5.05, "lowest_empty": -1.33}, "HSE06-D3(BJ)": {"highest_filled": -5.68, "lowest_empty": -1.15}}, "dipole_e_Å": 0.22}, {"state": "the leaving gas", "is": "a molecule of C₃H₈N", "bonded_neighbours_Å": {"N115": "C116 1.43, C114 1.43"}, "bader_charges_e": {"N115": -0.79}, "moments_muB": {"molecule": 1.0, "N115": 0.73}, "homo_lumo_gap_eV": {"r²SCAN+rVV10": 3.26, "HSE06-D3(BJ)": 4.34}}]}, "structures": {"about": "Positions in Å of the reacting groups and the atoms that hold them, with the vacuum along +z. The slab is periodic in its plane, so two bonded atoms may be printed a cell apart. The minima and saddles are r²SCAN+rVV10's.", "the surface before the step": "O98 1.55 11.28 13.79; O104 4.63 11.68 14.20; Zr112 2.44 11.77 15.52; C113 1.67 15.30 17.44; C114 2.72 14.21 17.27; N115 2.93 13.83 15.86; C116 4.02 14.62 15.28; H117 0.70 14.95 17.10; H118 1.93 16.19 16.85; H119 1.59 15.60 18.49; H120 3.68 14.53 17.69; H121 2.41 13.34 17.86; H122 3.87 15.69 15.49; H123 4.05 14.51 14.20; H124 5.00 14.33 15.69; N127 0.73 11.73 16.65; N139 3.54 10.44 16.62", "the surface after the step": "O98 1.50 11.17 13.85; O104 4.66 11.67 14.20; Zr112 2.46 11.63 15.55; N127 0.85 11.58 16.79; N139 3.64 10.29 16.56; O149 2.84 13.62 15.55; H150 3.68 14.01 15.29"}, "run_times": ["search for the lowest product with the learned potential PET-MAD and D3(BJ), 2 runs (150 to 161 atoms): 761 to 830 s each on 16 vCPUs (AMD EPYC).", "first guesses at the step's saddles with the learned potential PET-MAD and D3(BJ) (161 atoms): 619 s on 16 vCPUs (AMD EPYC).", "relaxations with a learned potential, and not DFT (148 atoms): 78 s on one shared H100.", "checks of the proposed structures with the learned potential PET-MAD and D3(BJ) (161 atoms): 82 s on 8 vCPUs (AMD EPYC).", "r²SCAN+rVV10 relaxation in our DFT code, with the learned potential PET-MAD choosing the steps, 10 runs (112 to 148 atoms): 32 to 154 s each on 16 vCPUs (AMD EPYC, Intel Xeon).", "r²SCAN+rVV10 single point in our DFT code, with a search for lower electronic states, 10 runs (112 to 148 atoms): 43 to 141 s each on 16 vCPUs (AMD EPYC, AMD EPYC 9755, Intel Xeon).", "r²SCAN+rVV10 relaxation of a molecule in our DFT code, with the learned potential PET-MAD choosing the steps (49 atoms): 73 s on 16 vCPUs (AMD EPYC).", "r²SCAN+rVV10 single point of a molecule in our DFT code, with a search for lower electronic states (49 atoms): 75 s on 16 vCPUs (AMD EPYC).", "search for the step's paths with the learned potential PET-MAD and D3(BJ) (150 atoms): 17,728 s on 16 vCPUs (AMD EPYC).", "r²SCAN+rVV10 relaxation of a molecule in our DFT code, with the learned potential PET-MAD choosing the steps, 2 runs (2 to 12 atoms): 30 to 57 s each on 8 vCPUs (AMD EPYC).", "r²SCAN+rVV10 single point of a molecule in our DFT code, with a search for lower electronic states, 2 runs (2 to 12 atoms): 20 to 47 s each on 8 vCPUs (AMD EPYC, Intel Xeon).", "rev-vdW-DF2 single point of a molecule in our DFT code, with a search for lower electronic states, 2 runs (2 to 12 atoms): 20 to 42 s each on 8 vCPUs (AMD EPYC, AMD EPYC 9755).", "RPBE single point of a molecule in our DFT code, with a search for lower electronic states, 2 runs (2 to 12 atoms): 9 to 18 s each on 8 vCPUs (AMD EPYC, AMD EPYC 9755).", "HSE06-D3(BJ) single point of a molecule in our DFT code, with a search for lower electronic states, 2 runs (2 to 12 atoms): 11 to 27 s each on 8 vCPUs (AMD EPYC, AMD EPYC 9755).", "ωB97M-V single point of a molecule in our DFT code, with a search for lower electronic states, 2 runs (2 to 12 atoms): 33 to 102 s each on 8 vCPUs (AMD EPYC, AMD EPYC 9755).", "rev-vdW-DF2 single point in our DFT code, with a search for lower electronic states, 2 runs (138 to 148 atoms): 60 to 87 s each on 16 vCPUs (AMD EPYC, AMD EPYC 9755).", "RPBE single point in our DFT code, with a search for lower electronic states, 2 runs (138 to 148 atoms): 37 to 58 s each on 16 vCPUs (AMD EPYC, Intel Xeon).", "HSE06-D3(BJ) single point in our DFT code, with a search for lower electronic states, 2 runs (138 to 148 atoms): 16 s each on one H100.", "ωB97M-V single point in our DFT code, with a search for lower electronic states, 2 runs (138 to 148 atoms): 26 to 27 s each on one H100.", "r²SCAN+rVV10 force constants by finite differences in our DFT code, 2 runs (138 to 148 atoms): 755 to 3,406 s each on 16 vCPUs (Intel Xeon).", "r²SCAN+rVV10 force constants by finite differences in our DFT code, 2 runs (2 to 12 atoms): 64 to 550 s each on 8 vCPUs (AMD EPYC, AMD EPYC 9755).", "r²SCAN+rVV10 search for saddles and their ends in our DFT code, with the learned potential PET-MAD choosing the steps (150 atoms): 44,070 s on 16 vCPUs (Intel Xeon)."]}